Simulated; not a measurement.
{"formula": "Nd5CuBi3", "space_group": "P6_3/mcm", "property": "magnetic moments under pressure", "method": {"name": "r²SCAN+rVV10, from cells of slightly less and more volume with the shape and atoms relaxed, at 0 K", "program": "our DFT code", "known_error": "In our tests of r²SCAN on three strongly magnetic metals, the net moment's fall with pressure was within 12% of the measured one in two of them, but three times too small in YFe₂, and in 29 crystals whose d ln m/d ln V was 1 or more, another meta-GGA found no magnetic order in half, and typically differed by a factor of two in the rest; none of those tests used our PAW files with 4f in the core."}, "notes": ["The values leave out spin–orbit coupling.", "The remaining notes are on the crystal's structure and ground state.", "Nd is calculated as trivalent, with its 4f electrons held in the core, so their moment and levels are left out. Its PAW file is pslibrary's, regenerated with an added f projector that was set by agreement with VASP.", "The ground state's values with spin–orbit coupling are our DFT code's without it, plus the changes that VASP finds in r²SCAN, since our DFT code can't add it with our PAW files that hold 4f electrons in the core."], "caution": "The crystal's structure or ground state is in some doubt; see the notes after the results.", "values": {"log_moment_slope_with_log_volume": 4.14, "hydrostatic_bulk_modulus_GPa": 62.5}, "structure": {"cell": {"a": 9.574, "c": 6.53}, "sites": [["Nd", "4d", "1/3", "2/3", 0], ["Nd", "6g", 0.2556, 0, 0.25], ["Cu", "2b", 0, 0, 0], ["Bi", "6g", 0.6162, 0, 0.25]], "relaxed_in": "r²SCAN+rVV10", "starting_structure": "a calculated one from the Materials Project"}, "ground_state": {"method": "r²SCAN+rVV10", "program": "our DFT code", "energy_above_hull_meV_per_atom": 19, "magnetic_order_without_4f_moments": "ferromagnetic", "kind_of_order_is_decided_in_this_method": false}, "notes_on_the_results": {"notes": ["With 2% less and more volume (steps of 0.02 in ln V), and the shape and atoms relaxed, in the same magnetic order, the pressure changes by +1.31 and −1.19 GPa, which is a bulk modulus of 62.5 GPa. Each 1% of volume changes a by 0.29% and c by 0.42%.", "The integral of the spin density's size, which is 0.12 μB per atom, changes by −7.45% when squeezed and by +9.11% when stretched, so d ln m/d ln V is 4.14. The net moment changes by −0.068 and +0.083 μB per formula unit.", "The remaining notes are on the crystal's structure and ground state.", "The magnetic order is undecided, since the lowest states are too close to rank with confidence. DFT often gives a metal weak moments, outside its 4f shells, that the real one lacks, so this one's may not be real. In the real crystal, ordered 4f spins can induce such weak moments, and set their order."]}, "run_times": {"this_property": ["Our DFT code, r²SCAN+rVV10 relaxation in a fixed cell, 5 runs (18 atoms, 216 k-points, spin-polarised): from 71 s (1 step) to 2.2 min (4 steps) on 16 vCPUs (AMD EPYC), summing to 8.7 min."]}}